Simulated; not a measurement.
{"formula": "Li2LaCeS4", "space_group": "P2/m", "property": "band gap", "method": {"name": "HSE06, without phonons or spin–orbit coupling", "program": "dft", "known_error": "We have no test on such magnets, and in our tests on 44 magnetic insulators of 3d metals HSE06 missed the measured gap by 0.7 eV on average."}, "notes": ["The least direct gap is taken within one spin.", "Coordinates of k are in the reciprocal axes of the conventional cell.", "The remaining notes are on the crystal's structure and ground state.", "r²SCAN leaves the 4f electron of trivalent Ce at the Fermi level, which can make an insulator a metal. A partly filled 4f shell has several states in r²SCAN, and a calculation can end in one that is up to 0.1 eV per atom above the lowest.", "r²SCAN can choose the wrong magnetic order, or give one to a crystal that really has none."], "caution": "The crystal's structure or ground state is in some doubt; see the notes after the results.", "structure": {"cell": {"a": 6.644, "b": 4.133, "c": 7.159, "beta": 111.07}, "sites": [["Li", "1a", 0, 0, 0], ["Li", "1f", 0, 0.5, 0.5], ["La", "1e", 0.5, 0.5, 0], ["Ce", "1g", 0.5, 0, 0.5], ["S", "2m", 0.2434, 0, 0.7449], ["S", "2n", 0.244, 0.5, 0.2506]], "relaxed_in": "r²SCAN", "starting_structure": "a calculated one from the Alexandria database"}, "values": {"band_gap_eV": 2.71, "gap_type": "indirect, but nearly direct", "valence_top_at": "zone-boundary point k = (0, 0.5, 0.5)", "conduction_bottom_at": "zone-boundary point k = (0.5, 0.5, −0.5)", "least_direct_gap_eV": 2.72, "least_direct_gap_at": "zone-boundary point k = (0.5, 0.5, −0.5)"}, "ground_state": {"method": "r²SCAN", "program": "dft", "energy_above_hull_meV_per_atom": 52, "band_gap_eV": 0.68, "magnetic_order": "ferromagnetic", "kind_of_order_is_decided_in_this_method": false}, "notes_on_the_results": {"notes": ["Both edges belong to the majority spin.", "The remaining notes are on the crystal's structure and ground state.", "The magnetic order is undecided, since the lowest states are too close to rank with confidence.", "The gap depends on the order: in r²SCAN and on the same k-points, another state, with opposed spins and no net moment, has a gap that is 0.08 eV wider."]}, "run_times": {"this_property": ["HSE06 single point with band energies (8 atoms, 50 k-points, bands at 6 k-points, spin-polarised): 3.3 min on 16 vCPUs (Intel Xeon)."]}}